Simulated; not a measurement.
{"formula": "NiPd4Pt4", "space_group": "I4/mmm", "property": "magnetic moments under pressure", "method": {"name": "r²SCAN, from cells of slightly less and more volume with the shape and atoms relaxed, at 0 K", "program": "dft", "known_error": "In our tests of r²SCAN on three strongly magnetic metals, the net moment's fall with pressure was within 12% of the measured one in two of them, but three times too small in YFe₂, and in 29 crystals whose d ln m/d ln V was 1 or more, another meta-GGA found no magnetic order in half, and typically differed by a factor of two in the rest."}, "notes": ["The values leave out spin–orbit coupling.", "The remaining notes are on the crystal's structure and ground state.", "r²SCAN can give a metal moments that are too large, or that the real one lacks, and can choose the wrong order."], "caution": "The crystal's structure or ground state is in some doubt; see the notes after the results.", "values": {"log_moment_slope_with_log_volume": 1.9, "hydrostatic_bulk_modulus_GPa": 218}, "structure": {"cell": {"a": 8.269, "c": 3.874}, "sites": [["Ni", "2a", 0, 0, 0], ["Pd", "8i", 0.3301, 0, 0], ["Pt", "8h", 0.3372, 0.3372, 0]], "relaxed_in": "r²SCAN", "starting_structure": "a calculated one from the Alexandria database"}, "ground_state": {"method": "r²SCAN", "program": "dft", "energy_above_hull_meV_per_atom": 38, "magnetic_order": "ferromagnetic", "kind_of_order_is_decided_in_this_method": false}, "notes_on_the_results": {"notes": ["With 2% less and more volume (steps of 0.02 in ln V), and the shape and atoms relaxed, in the same magnetic order, the pressure changes by +4.59 and −4.11 GPa, which is a bulk modulus of 218 GPa. Each 1% of volume changes a by 0.34% and c by 0.32%.", "The integral of the spin density's size, which is 0.53 μB per atom, changes by −4.11% when squeezed and by +3.47% when stretched, so d ln m/d ln V is 1.90. The net moment changes by −0.173 and +0.145 μB per formula unit.", "The remaining notes are on the crystal's structure and ground state.", "The magnetic order is undecided, since the lowest states are too close to rank with confidence."]}, "run_times": {"this_property": ["r²SCAN relaxation in a fixed cell, 5 runs (9 atoms, 648 k-points, spin-polarised): from 14 s (1 step) to 34 s (3 steps) on 16 vCPUs (Intel Xeon), summing to 2.3 min."]}}